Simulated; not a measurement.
{"formula": "ZrHSeCl", "space_group": "R3m", "property": "electric field gradients and quadrupole couplings", "method": {"name": "r²SCAN+rVV10", "program": "dft", "known_error": "In our tests on 74 crystals, 83 quadrupole couplings of various elements lay typically 10% from the measured ones, and within 25% four times in five, though small ones can be far off."}, "notes": ["The gradients are for atoms at rest. Vzz is the tensor's principal value of largest size. A coupling is the size of eQVzz/h, for the isotope's tabulated quadrupole moment Q (Stone, IAEA, INDC(NDS)-0833, 2021).", "Our tests had no ²H.", "The remaining notes are on the crystal's structure and ground state.", "The gap in r²SCAN+rVV10 is typically 20 to 30% too narrow, by our tests."], "values": {"sites": {"Zr": {"Vzz_1e21_V_per_m2": 2.8, "asymmetry": 0.0, "isotope": "91Zr", "quadrupole_coupling_size_MHz": 11.9, "highest_NQR_line_MHz": 3.57}, "H": {"Vzz_1e21_V_per_m2": -0.69, "asymmetry": 0.0, "isotope": "2H", "quadrupole_coupling_size_MHz": 0.047, "highest_NQR_line_MHz": 0.036}, "Se": {"Vzz_1e21_V_per_m2": -2.76, "asymmetry": 0.0}, "Cl": {"Vzz_1e21_V_per_m2": 1.28, "asymmetry": 0.0, "Vzz_axis": "along c", "isotope": "35Cl", "quadrupole_coupling_size_MHz": 2.52, "highest_NQR_line_MHz": 1.26}}}, "structure": {"cell": {"a": 3.546, "c": 19.862}, "sites": [["Zr", "3a", 0, 0, 0], ["H", "3a", 0, 0, 0.3357], ["Se", "3a", 0, 0, 0.5786], ["Cl", "3a", 0, 0, 0.7551]], "relaxed_in": "r²SCAN+rVV10", "starting_structure": "a calculated one from the Alexandria database"}, "ground_state": {"method": "r²SCAN+rVV10", "program": "dft", "energy_above_hull_meV_per_atom": 0, "magnetic_order": "none"}, "notes_on_the_results": {"notes": ["By Löwdin's projections, Cl's p orbital along the axis of Vzz holds 1.77 electrons, and the two across it 1.79 each on average. These counts move charge from anions to cations, so they compare only between sites with like neighbours, and to about 0.03 electron. In our tests an imbalance of under 0.2 electron followed the gradient poorly."]}, "run_times": {"this_property": ["r²SCAN+rVV10 single point with electric field gradients (4 atoms, 578 k-points): 12 s on 4 vCPUs (Intel Xeon).", "r²SCAN+rVV10 single point (4 atoms, 578 k-points): 14 s on 4 vCPUs (Intel Xeon).", "Together these used 1.7 vCPU-minutes."]}}